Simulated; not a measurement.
{"formula": "YVO4", "space_group": "I4_1/a", "property": "point defect", "of": {"defect": "O vacancy"}, "method": {"name": "r²SCAN supercell at one k-point, searched from several starting structures in PBEsol, corrected for its size, and set against HSE06's band edges", "program": "VASP 6.6.1, with our DFT code for the band edges and the permittivity, our DFT code for the search for higher spins, and pydefect 0.10.1 for the correction", "known_error": "Seven anion vacancies' levels were 0.6 eV from measured ones on average; formation energies were 0.5 eV off for Schottky and Frenkel pairs, nearly all in halides, and a like calculation of neutral oxygen vacancies was 0.8 eV off."}, "notes": ["Charges from +2 to 0 were calculated, in a supercell of 60 atoms whose images lie 9.7 Å apart. There, at one mean-value k-point, away from Γ, VASP relaxed six defect structures with PBEsol, and then, with r²SCAN, the best at each charge that the defect held. A relaxation stops, often at its first step in the second functional, once it is predicted to gain under 4 meV more in the first or 8 meV in the second, and that gain is counted. One that runs out of steps may have up to 50 meV left. The size correction (after Kumagai and Oba) uses a static permittivity of 12.0 to 17.4 by axis.", "The remaining notes are on the crystal's structure and ground state.", "A real form can lie above another if it is made at high pressure or temperature. DFT can also misrank two forms, as r²SCAN puts rutile above anatase, and hcp Co above bcc.", "In our tests on thirteen oxides of pentavalent V, the gap in r²SCAN was from 13% narrower than the measured one to 30% wider, and more often wider."], "caution": "Some of these results are doubtful; see the notes after them.", "values": {"host_band_gap_eV": 4.4, "stable_charges": null, "transition_levels": [{"charges": "+2/+1", "above_valence_band_eV": null, "below_conduction_band_eV": null}, {"charges": "+1/0", "above_valence_band_eV": null, "below_conduction_band_eV": null}], "formation_energy_with_fermi_level_at_valence_band_top_eV": {"+2": -4.59, "+1": null, "0": 2.1}, "formation_energy_with_fermi_level_in_mid_gap_eV": -0.19, "growth_for_these_energies": {"favours_the_defect": "most", "chemical_potentials_from_elements_at_0_K_eV": {"O": -3.12}, "in_equilibrium_with": ["solid YVO₃"]}, "opposite_growth": {"chemical_potentials_from_elements_at_0_K_eV": {"O": -1.1}, "in_equilibrium_with": ["O₂ gas at 1000 K and 1 bar"], "adds_to_formation_energy_eV": 2.02}, "unpaired_electrons": {"+2": 0, "+1": 1, "0": 2}}, "structure": {"origin_choice": 2, "cell": {"a": 5.028, "c": 11.203}, "sites": [["Y", "4a", 0, 0.25, 0.125], ["V", "4b", 0, 0.25, 0.625], ["O", "16f", 0.1446, 0.0034, 0.2946]], "relaxed_in": "r²SCAN", "starting_structure": "a calculated one from the Materials Project"}, "ground_state": {"method": "r²SCAN", "program": "our DFT code", "energy_above_hull_meV_per_atom": 24, "magnetic_order": "none"}, "notes_on_the_results": {"notes": ["Aligned by the mean electrostatic potential, HSE06's valence-band top lies 0.71 eV below r²SCAN's, and its conduction-band bottom 0.56 eV above r²SCAN's, whose gap is 3.14 eV with the supercell's settings. Unless it is said below, a deep level stays put while those edges move, so its depth changes by that edge's shift.", "At a charge of +2, its nearest V (at first 1.72 Å away) moves about 0.9 Å outwards. At a charge of +1, with one unpaired electron and 84% of the atoms' spin on one V, its nearest V (at first 1.72 Å away) moves about 0.1 Å outwards. At a charge of 0, with two unpaired electrons and 80% of the atoms' spin on one V, its nearest V (at first 1.72 Å away) moves about 0.15 Å outwards.", "Where a closed shell's last filled and first empty orbitals lay close in energy and were at least partly localised, our DFT code relaxed it in r²SCAN both without spin and as a triplet. For the charge of 0, where they lay 0.47 eV apart, the triplet was then relaxed in VASP too, and there it lies 0.17 eV lower than the closed shell, and so takes its place. No state with opposed spins and no net moment was sought.", "The following capture's numbers are only for information, and aren't settled, since the energy of one of its two charges isn't. At a charge of +1 the defect can capture a hole from the valence-band top, which frees 3.09 eV. The atoms then move, by 7.2 amu^½ Å in mass-weighted distance, and give 1.62 eV to phonons, so the emission peaks at 1.46 eV. Of that relaxation, 0.39 eV is the correction for the cell's size, mostly for the ions' polarisation beyond it. The motion and its forces are only those within the cell. By the forces that set off that motion, the phonons' mean energy is 45 meV, and so the Huang–Rhys factor is 36. That makes the band 0.64 eV wide at half its height in the cold, and 0.76 eV at 300 K. The two states' parabolas cross 0.33 eV up, which is the classical barrier to capture without light. Any error in HSE06's gap passes into these energies.", "No run was made at a negative charge, since the search stops where PBEsol shows no level of the defect's own for more electrons, so such a state isn't ruled out.", "A separate search, for the crystal's doping limits, found this defect lower, with a formation energy at the valence-band top of −1.71 eV at a charge of +1. So which charges are stable isn't settled, nor is any level or energy that this undercuts.", "These numbers aren't settled, and are only for information. The charges that came out stable are +2, +1 and 0. With the Fermi level at the valence-band top, the formation energy came out at −1.51 eV at a charge of +1. Counted from the valence-band top, the runs put the level (+2/+1) at 3.08 eV and the level (+1/0) at 3.61 eV.", "O₂ is taken as no richer than at 1000 K and 1 bar, and all else is at 0 K. With the Fermi level less than 2.30 eV above the valence-band top its energy is below zero, so it would form until it had pushed the Fermi level back.", "Each charge's spin was chosen in PBEsol, unless a triplet was run as above, and at a k-point that splits degenerate levels, so a higher one may be the true one. In such a compound of V, HSE06's gap may be too wide as well as too narrow, and the levels' depths err with it. The edges' error also passes into the formation energies of charged states, and of those with a shallow or localised carrier.", "The remaining notes are on the crystal's structure and ground state.", "The crystal lies 24 meV per atom above another structure of this formula, a measured one (COD 9009764) in space group I4_1/amd."]}, "run_times": {"this_property": ["Our DFT code, r²SCAN single point (12 atoms, 75 k-points): 4 s on 4 vCPUs (Intel Xeon 6975P-C).", "Our DFT code, HSE06 single point with band energies (12 atoms, 32 k-points, bands at 2 k-points): 19 s on 16 vCPUs (Intel Xeon).", "Our DFT code, r²SCAN single point with band energies (12 atoms, 128 k-points, bands at 4 k-points): 6 s on 4 vCPUs (AMD EPYC).", "Our DFT code, r²SCAN DFPT Γ-point phonons, permittivity and Born charges with their ground state (12 atoms, 75 k-points, further k-points of its own for the field's response): 27 s on 4 vCPUs (Intel Xeon 6975P-C).", "pydefect, finite-size charge corrections, 8 runs: 2 to 4 s each on 4 vCPUs (AMD EPYC), summing to 18 s.", "Our DFT code, r²SCAN relaxation of a supercell's atoms, to compare its spins, 2 runs (59 atoms, 1 k-point): 38 s (2 steps) and 2.7 min (spin-polarised, 4 steps) on 4 vCPUs (Intel Xeon).", "Its runs, timed or not, include those on the perfect crystal, and any on an element, but not those behind its hull of competing phases."]}}